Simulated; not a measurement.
{"formula": "ZrO2", "space_group": "P4_2/nmc", "property": "point defect", "of": {"defect": "interstitial Zn"}, "method": {"name": "HSE06 supercell at one k-point, with the atoms relaxed from where r²SCAN left them after a search in PBEsol, and corrected for its size, with r²SCAN's changes of energy in a larger supercell of 144 atoms", "program": "VASP 6.6.1, with our DFT code for the band gap and the permittivities, and pydefect 0.10.1 for the correction", "known_error": "This sort of defect wasn't checked systematically, but donors' levels deeper than 0.1 eV were 0.3 eV from measured ones on average, and anion vacancies' 0.5 eV; those tests had no larger supercell and no relaxation in the hybrid. This method failed a later check on impurities of many sorts, though it would have passed without the cases in Ge. It missed 11 of 52 measured levels, and we allowed at most a fifth. With each missed one put at a band edge, it was off by 17% of the gap on average, and a guess of mid-gap by 24%. That leaves out 54 more, which it hadn't settled or hadn't been run for. Of the 33 in hosts other than Ge it missed 2, and was off by 9%, against that guess's 24%."}, "notes": ["Charges from +2 to 0 were calculated, in a supercell of 60 atoms whose images lie 9.6 Å apart. There, at one mean-value k-point, away from Γ, VASP relaxed seven defect structures with PBEsol, and then, with r²SCAN, the best at each charge that the defect held. A relaxation stops, often at its first step in the second functional, once it is predicted to gain under 4 meV more in the first or 8 meV in the second, and that gain is counted. One that runs out of steps may have up to 50 meV left. The size correction (after Kumagai and Oba) uses a static permittivity of 18 to 75 by axis.", "Each charge's spin was chosen at a k-point that splits degenerate levels, and in PBEsol unless another came close there, so a higher one may be the true one. Only its likeliest places were calculated, so a lower one may have been missed. Only the nearest neighbours are listed, so longer bonds may be left out.", "The remaining notes are on the crystal's structure and ground state.", "The gap in r²SCAN is typically 20 to 30% too narrow, by our tests."], "caution": "Some of these results are doubtful; see the notes after them.", "structure": {"origin_choice": 2, "cell": {"a": 3.601, "c": 5.228}, "sites": [["Zr", "2a", 0.75, 0.25, 0.75], ["O", "4d", 0.25, 0.25, 0.0532]], "relaxed_in": "r²SCAN", "starting_structure": "a calculated one from the Materials Project"}, "values": {"host_band_gap_eV": 5.73, "stable_charges": [2, 0], "further_charges_may_be_stable": true, "transition_levels": [{"charges": "+2/0", "above_valence_band_eV": 5.0, "below_conduction_band_eV": 0.72}]}, "ground_state": {"method": "r²SCAN", "program": "our DFT code", "energy_above_hull_meV_per_atom": 27, "magnetic_order": "none"}, "notes_on_the_results": {"notes": ["VASP then relaxed the perfect cell and four of the defect's structures in HSE06, on the same lattice. The perfect cell's atoms moved by up to 0.01 Å, which gained 0.01 eV, and the defect's structures were given the same moves beforehand. The valence-band top is the perfect cell's highest level, moved by r²SCAN's step from its k-point to the true top. The gap of 5.73 eV is HSE06's by our DFT code on r²SCAN's structure, plus the 0.02 eV by which relaxing widened it at the cell's k-point.", "With r²SCAN, VASP also relaxed the states that are stable or nearly so in a larger supercell, of 144 atoms whose images lie 12.7 Å apart, and corrected them likewise. That changed their energies by −0.17 eV at +2, −0.09 eV at +1 and −0.01 eV at 0. HSE06 wasn't run in that cell, and its energies at those charges are given the same changes.", "As the Fermi level rises through the gap, the defect's charge goes from +2 to 0. (+2/0) lies 5.00 eV above the valence-band top and 0.72 eV below the conduction-band bottom. It takes more than one electron at once (negative U), and there the charge +1 lies 0.36 eV higher. No negative state was found to be stable in the gap.", "Counting from the valence-band top, the study from r²SCAN's energies, in HSE06's gap of 5.71 eV on r²SCAN's structure, has (+2/0) at 4.93 eV.", "At a charge of +2, it has 6 O at 1.99 to 2.32 Å. At a charge of 0, it has 4 O at 1.98 to 2.32 Å.", "The defect's own relaxation in HSE06 gained 0.01 eV at +2, 0.03 eV at +1 and 0.02 eV at 0.", "The following capture's numbers are only for information, and aren't settled, since one of its two states isn't counted as stable. At a charge of 0 the defect can capture a hole from the valence-band top, which frees 4.65 eV. The atoms then move, by 7.6 amu^½ Å in mass-weighted distance, and give 1.39 eV to phonons, so the emission peaks at 3.25 eV. Of that relaxation, 0.42 eV is the correction for the cell's size, mostly for the ions' polarisation beyond it. The motion and its forces are only those within the cell. By the forces that set off that motion, the phonons' mean energy is 56 meV, and so the Huang–Rhys factor is 25. That makes the band 0.66 eV wide at half its height in the cold, and 0.74 eV at 300 K. The two states' parabolas cross 1.9 eV up, which is the classical barrier to capture without light. Any error in HSE06's gap passes into these energies. This capture is at the level (+1/0), 4.65 eV above the valence-band top and 1.08 eV below the conduction-band bottom. That isn't among the levels above, since the state at a charge of +1 misses being stable by 0.36 eV where it comes nearest. In that state, with one unpaired electron and 72% of the atoms' spin on one Zr, it has 6 O at 2.02 to 2.27 Å.", "No run was made at a negative charge, since the search stops where PBEsol shows no level of the defect's own for more electrons, so such a state isn't ruled out.", "HSE06 often makes so wide a gap too narrow, by a few tenths of an eV or, in the widest, by over 2 eV, so levels may lie further from one edge or both than is given, and one just inside the true gap may be missed.", "The functionals r²SCAN, HSE06 and DD-RSH-CAM agree that this defect can turn positive (a donor level), and that it is stable at a charge of +2 and 0. A level counts here however deep it is, and needn't dope the crystal. Further charges may be stable in each. The one level that can be compared is (+2/0): r²SCAN, HSE06 and DD-RSH-CAM put it 86%, 87% and 85% of the way up their gaps, and differ by 2% of the gap. These results aren't independent: each hybrid starts from r²SCAN's structures and spins and tries no other charge, and r²SCAN takes HSE06's band edges.", "Across a series of dopants between the atoms in this crystal, r²SCAN, HSE06 and DD-RSH-CAM mostly agree on the trend of the levels that all three give as values. Among 11 dopants, 33 pairs of those levels have the same charges and lie at least 5% of the gap apart in some functional, and all three put 28 of these pairs in the same order. That leaves out any level that one of them doesn't settle, on which they may agree less. On whether a dopant can turn positive, negative, both or neither anywhere in the gap, they agree for 10 of the 11 whose stable charges all three give.", "The remaining notes are on the crystal's structure and ground state.", "The crystal lies 27 meV per atom above another structure of this formula, a measured one (COD 2300296) in space group P2_1/c."]}, "run_times": {"this_property": ["Our DFT code, r²SCAN single point (6 atoms, 150 k-points): 6 s on 4 vCPUs (Intel Xeon).", "Our DFT code, HSE06 single point with band energies (6 atoms, 72 k-points, bands at 4 k-points): 11 s on 16 vCPUs (AMD EPYC).", "Our DFT code, r²SCAN single point with band energies (6 atoms, 256 k-points, bands at 4 k-points): 9 s on 4 vCPUs (Intel Xeon).", "Our DFT code, r²SCAN DFPT Γ-point phonons, permittivity and Born charges with their ground state (6 atoms, 150 k-points, further k-points of its own for the field's response): 19 s on 4 vCPUs (AMD EPYC).", "pydefect, finite-size charge corrections, 24 runs: 2 to 4 s each on 4 vCPUs, summing to 64 s.", "Its runs, timed or not, include those on the perfect crystal, and the semilocal search for the defect's structures."]}}